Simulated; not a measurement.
{"formula": "In2Hf3S6", "space_group": "C2/m", "property": "optical response and colour of a metal", "method": {"name": "r²SCAN", "program": "dft", "known_error": "In our tests on 21 metals, its reflectance near 633 nm missed the measured one by 4 percentage points in the median, but by 19 to 28 in copper, TiN and AuAl₂, and in an earlier test by 38 in VN."}, "notes": ["The spectrum is that of independent particles, without local fields or spin–orbit coupling. The free electrons' damping isn't calculated, but taken as 0.1 eV. The transitions between bands are smeared by 0.1 eV, and their lifetimes, which would smooth peaks and dips, are left out.", "A reflectance is a flat surface's at normal incidence, and the colour is that of its mirror reflection in daylight. They and ε are means over polarisations. The film is free-standing and has that mean ε, and the sunlight is AM1.5G. The sphere is far smaller than the wavelength, and a value for a range is a mean over photon energy. The dip is the lowest clear local minimum from 390 to 750 nm, and its place is only rough.", "The lowest plasmon is taken as the first energy at which ε₁ rises through zero with an ε₂ under 2, or under 5 if that zero is sharp. The strongest peak of energy loss can lie far higher. Over 8 eV ε₁ often grazes zero, so the plasmon can be many eV wide, and another zero could have counted. Its energy hasn't been tested against measurement."], "caution": "The crystal's structure or ground state is in some doubt; see the notes after the results.", "structure": {"cell": {"a": 6.203, "b": 10.811, "c": 9.348, "beta": 117.36}, "sites": [["In", "4g", 0, 0.2184, 0], ["Hf", "2c", 0, 0, 0.5], ["Hf", "4h", 0, 0.3352, 0.5], ["S", "4i", 0.2074, 0, 0.3195], ["S", "8j", 0.2888, 0.1667, 0.6783]], "relaxed_in": "r²SCAN", "starting_structure": "a calculated one from the Alexandria database"}, "values": {"unscreened_plasma_energy_of_free_electrons_eV": 2.85, "least_unscreened_plasma_energy_over_polarisations_eV": 1.07, "polarisation_of_plasmon_and_onset": "in the direction in which the crystal conducts best", "lowest_plasmon_eV": 8.97, "interband_onset_eV": null, "reflectance_percent": {"450 nm": 34, "550 nm": 24, "633 nm": 24, "650 nm": 25}, "permittivity_at_633_nm": {"ε1": 5.1, "ε2": 2.3}, "dip_in_reflectance": {"wavelength_nm": 600, "reflectance_percent": 23}, "interband_ε2": {"0.5 eV": 24, "0.75 eV": 9.2, "1 eV": 6.0, "1.25 eV": 2.7, "1.5 eV": 2.5, "2 eV": 2.2, "3 eV": 11, "5 eV": 5.7}, "colour_CIELAB": {"L*": 56, "a*": 6, "b*": -13, "C*": 15}, "sunlight_absorbed_by_an_opaque_piece_percent": 65, "daylight_through_a_10_nm_film_percent": 70, "width_of_hyperbolic_range_eV": 0.56, "absorption_of_a_small_sphere_in_water_um2_per_um3": {"400 to 700 nm": 11, "700 to 1350 nm": 12}, "mean_interband_ε2_from_800_to_2500_nm": 7.0}, "ground_state": {"method": "r²SCAN", "program": "dft", "energy_above_hull_meV_per_atom": 54, "magnetic_order": "none"}, "notes_on_the_results": {"notes": ["The free electrons' plasma energy is 2.85 eV (3.9 along a, 2.9 along b and 1.1 perpendicular to the ab plane). The plasmon is given for light polarised in the direction in which the crystal conducts best. That polarisation's ε₁ first rises through zero at 1.95 eV, but with an ε₂ of 4.0 that is too damped to count as a plasmon. With such a loss a zero counts only if its width is under a fifth of its energy, and this one's width is 0.86 eV. The lowest zero that is sharp, or has little loss, is the plasmon at 8.97 eV.", "Up to 8 eV, the mean ε₂ of the transitions between bands has local peaks of 11 at 3.0 eV and 7.9 at 6.0 eV. For light polarised in the direction in which the crystal conducts best, the ε₂ of the transitions between bands is already over 1 at 0.3 eV, the lowest energy that is looked at, so no onset is given. A clear window, in which it stays under 1 just above the plasmon, is looked for only where the plasmon lies under 5 eV.", "At 633 nm, depending on the polarisation, the reflectance runs from 19 to 27%, a contrast of 8 points.", "Between 0.5 and 5 eV, a small sphere of it in water absorbs with its most prominent peak at 1.04 eV, where its cross-section for each volume is 18 μm² per μm³ and ε is −3.0 + 2.2i for the polarisation that absorbs most. By 5 eV that cross-section has risen further, to 28. The sphere's plasmon needs ε₁ near −3.5 and a small ε₂.", "From 0.87 eV to 1.43 eV the crystal is hyperbolic: ε₁ is negative for one polarisation and positive for another, and in both larger in size than ε₂. The loss matters least at 1.20 eV, where ε is −13 + 6.7i along a and 6.0 + 2.3i perpendicular to the ab plane. Its lower end is set by the positive ε₁, and just beyond it ε is 4.3 + 4.3i perpendicular to the ab plane. Its upper end is set by the negative ε₁, and just beyond it ε is −5.0 + 5.1i along a.", "The remaining notes are on the crystal's structure and ground state.", "The crystal's relaxation moved far from the starting structure."]}, "run_times": {"this_property": ["r²SCAN single point with independent-particle optics (11 atoms, 245 k-points, 164 bands, k·p interpolation between the k-points): 57 s on 16 vCPUs (Intel Xeon)."]}}